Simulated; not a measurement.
{"formula": "MoO3·H2O", "space_group": "P-1", "property": "spin–orbit splittings at the band edges", "method": {"name": "r²SCAN with spin–orbit coupling", "program": "dft", "known_error": "In our tests on 11 semiconductors with no atom heavier than tellurium, r²SCAN's split-off energies were typically 5% under the measured ones (in Carrier and Wei, arXiv:cond-mat/0403409), while its gaps are usually too narrow, and its spin splittings have had only one test against measurement (Sakano et al., arXiv:1205.3005)."}, "notes": ["The bands, and so the gap, were made self-consistent with spin–orbit coupling, with no atom moved.", "The crystal has an inversion, which with time reversal keeps every level twofold, so no band's spins are split.", "Coordinates of k are in the reciprocal axes of the conventional cell.", "The remaining notes are on the crystal's structure and ground state.", "In a wide-gap oxide of Ti, V, Nb, Ta, Mo or W, the gap in r²SCAN+rVV10 is typically 0 to 15% below the measured edge of absorption, by our tests."], "caution": "The crystal's structure or ground state is in some doubt; see the notes after the results.", "structure": {"cell": {"a": 3.682, "b": 6.419, "c": 7.452, "alpha": 63.08, "beta": 79.68, "gamma": 75.7}, "sites": [["Mo", "2i", 0.246, 0.3329, 0.2102], ["O", "2i", 0.0963, 0.7109, 0.1902], ["O", "2i", 0.1822, 0.2351, 0.465], ["O", "2i", 0.266, 0.5709, 0.8689], ["O", "2i", 0.3779, 0.0805, 0.1749], ["H", "2i", 0.0251, 0.2662, 0.6902], ["H", "2i", 0.2679, 0.8225, 0.1285]], "relaxed_in": "r²SCAN+rVV10", "starting_structure": "a calculated one from the Materials Project"}, "values": {"r²SCAN_gap_without_the_coupling_eV": 3.51, "r²SCAN_gap_with_the_coupling_eV": 3.5, "valence_top_at": "near k = (0.51, 0.19, 0.46)", "conduction_bottom_at": "near k = (0.42, 0.48, 0.06)", "valence_spin_splitting_meV": 0, "valence_spin_splitting_coefficient_α_eV_Å": 0, "conduction_spin_splitting_meV": 0, "conduction_spin_splitting_coefficient_α_eV_Å": 0}, "ground_state": {"method": "r²SCAN+rVV10", "program": "dft", "energy_above_hull_meV_per_atom": 23, "magnetic_order": "none"}, "notes_on_the_results": {"notes": ["Without the coupling, neither edge is a threefold level that lies clear of the other bands, so no split-off energy is given.", "The remaining notes are on the crystal's structure and ground state.", "Learned potentials relaxed some other structures of this formula and put them higher, and DFT didn't calculate them, so one may still be lower."]}, "run_times": {"this_property": ["r²SCAN single point (14 atoms, 72 k-points): 5 s on 4 vCPUs (AMD EPYC).", "r²SCAN single point (14 atoms, 288 k-points): 13 s on 16 vCPUs (Intel Xeon).", "r²SCAN single point with band energies (14 atoms, 72 k-points, bands at 251 k-points): 7 s on 16 vCPUs (Intel Xeon).", "r²SCAN single point with band energies, 2 runs (14 atoms, 72 k-points): 5 s (bands at 15 k-points) and 7 s (bands at 45 k-points) on 4 vCPUs (AMD EPYC).", "r²SCAN+SOC single point with band energies (14 atoms, 72 k-points, with a search for the band edges over many further k-points): 8 s on 16 vCPUs (AMD EPYC).", "Together these used 8.6 vCPU-minutes."]}}